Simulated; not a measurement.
{"formula": "Au2InAlSe4", "space_group": "I-4", "property": "orbital make-up of the electronic states", "method": {"name": "r²SCAN+rVV10, with Löwdin's projections of the states", "program": "our DFT code", "known_error": "In our tests on 61 crystals, our DFT code and VASP agreed within 0.05 eV on a centre and 1 point on a share nine times in ten, but another choice of orbitals often changes a share by 10 to 60% of itself, and typically moves a centre by 0.1 eV, or by 0.3 for an early metal's d and 0.7 for a metal's p."}, "notes": ["Our DFT code projects the states on free atoms' orbitals, made orthogonal by Löwdin's method, and our own script averages over energy, so counts and shares are approximate.", "A shell's centre is the mean energy of the middle 80% of its filled states, over all its element's atoms, and its marks are the means around their 10% and 90% points. Its count includes its share of the bonds, so a formally empty shell has one too.", "Energies are from the Fermi level, and states are counted down to −12 eV, or −17 for In 5s, In 5p, Al 3p and Se 4p. A shell may have gaps between its marks, so its centre is a mean and needn't be a level. Weight in a distant band can pull a mark far out, and the centre too.", "Densities of states are of both spins, and are converged to about 5%, except beside narrow peaks and in dips. Those at the Fermi level are averaged over about 0.1 eV, so beside a steep edge they take in its tail.", "The rest of the states lies in shells that aren't named, such as most elements' outer s, or in no orbital, as between the atoms. Most metals' empty p shells aren't projected on, so their neighbours' counts and shares take in part of that weight.", "These states are calculated without spin–orbit coupling, which would split Au 5d, In 5p and Se 4p."], "caution": "The crystal's structure or ground state is in some doubt; see the notes after the results.", "values": {"filled_shells": {"Au 5d": {"electrons_per_atom": 9.7, "centre_eV": -3.23, "lower_mark_eV": -4.8, "upper_mark_eV": -1.2}, "In 5s": {"electrons_per_atom": 1.0, "centre_eV": -6.6, "lower_mark_eV": -12.5, "upper_mark_eV": -2.8}, "In 5p": {"electrons_per_atom": 1.5, "centre_eV": null, "lower_mark_eV": null, "upper_mark_eV": -1.7}, "Al 3p": {"electrons_per_atom": 1.6, "centre_eV": null, "lower_mark_eV": null, "upper_mark_eV": -1.8}, "Se 4p": {"electrons_per_atom": 4.6, "centre_eV": -3.66, "lower_mark_eV": -6.0, "upper_mark_eV": -0.8}}, "states_at_the_fermi_level_per_eV_per_atom": 0.003, "mean_states_per_eV_per_atom_in_ranges_from_the_fermi_level": {"−1.5 to 0 eV": 0.59, "−0.3 to 0 eV": 0.21, "0 to 0.3 eV": 0.001, "0 to 1.5 eV": 0.029}, "shares_at_the_fermi_level_percent": {"Se 4p": 59, "Au 5d": 32, "Al 3p": 2, "In 5p": 1, "In 5s": 1, "the rest": 6}, "states_at_the_fermi_level_per_eV_per_atom_of_its_element": {"Au 5d": 0.003, "In 5s": 0.0, "In 5p": 0.0, "Al 3p": 0.0, "Se 4p": 0.003}}, "structure": {"cell": {"a": 5.951, "c": 11.527}, "sites": [["Au", "2a", 0, 0, 0], ["Au", "2c", 0, 0.5, 0.25], ["In", "2b", 0, 0, 0.5], ["Al", "2d", 0, 0.5, 0.75], ["Se", "8g", 0.2346, 0.2637, 0.868]], "relaxed_in": "r²SCAN+rVV10", "starting_structure": "a calculated one from the Alexandria database"}, "ground_state": {"method": "r²SCAN+rVV10", "program": "our DFT code", "energy_above_hull_meV_per_atom": 121, "magnetic_order": "none"}, "notes_on_the_results": {"notes": ["Part of In 5p lies far down, among the s bands, which pull its lower mark down to −13.7 eV, and can pull its centre too, which comes out at −5.85 eV, so neither is given as a value.", "Part of Al 3p lies far down, among the s bands, which pull its lower mark down to −13.8 eV, and can pull its centre too, which comes out at −6.63 eV, so neither is given as a value.", "Within 1.5 eV of the Fermi level the density of states, per eV and atom and averaged over about 0.1 eV, is highest (0.98) at −1.25 eV. It stays above half of that from −2.23 to −0.28 eV, which reaches beyond those 1.5 eV. Unaveraged, it is under 0.002, as in a gap or a very light band, from about −0.03 to +0.28 eV.", "The remaining notes are on the crystal's structure and ground state.", "The ground state's bands, in r²SCAN+rVV10, touch or overlap only slightly, and that functional can close a real gap."]}, "run_times": {"this_property": ["Our DFT code, r²SCAN+rVV10 single point with density of states (8 atoms, 7×7×7 k-mesh, 13×13×13 k-mesh for the density of states): 36 s on 16 vCPUs (AMD EPYC)."]}}